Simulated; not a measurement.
{"formula": "MnI2", "space_group": "P-3m1", "property": "each d shell's own U and V, and the gap and moments with them", "method": {"name": "linear response for U and V, starting from the crystal as relaxed in r²SCAN+U+rVV10 (U = 1.7 eV on Mn)", "program": "dft", "settings": {"element": "Mn"}, "run_in": "PBEsol+U+V", "as_run": ["The DFT code calculated U and V by linear response in PBEsol, in the ground state's magnetic order and with no atom moved, and repeated that until they were self-consistent."], "by_quantity": ["band gap, spin moment of Mn: PBEsol with its own U and V"], "in_general": "U, the repulsion within a d shell, and V, that with the ligands' p shells, come from their occupations' response to shifted levels, self-consistently in PBEsol, on the ground state's structure and magnetic order. A U belongs to its functional and orbitals, here the 2+ ions'. Gaps missed measured ones by 0.7 eV on average. A 3d oxide's valence top can be falsely O p, as in LiCoO₂. The DFT code calculates the states, their responses and each U and V. Our own scripts take means, gaps and orbitals' shares from its outputs, and the middle of any V that it gives only as a range.", "caveats": ["U and V are calculated, but the orbitals on which they act were chosen here partly for giving gaps nearer to some measured ones, perhaps including this crystal's."]}, "notes": ["The DFT code calculated U and V by linear response in PBEsol, in the ground state's magnetic order and with no atom moved, and repeated that until they were self-consistent."], "structure": {"cell": {"a": 4.144, "c": 6.843}, "sites": [["Mn", "1a", 0, 0, 0], ["I", "2d", "1/3", "2/3", 0.2438]], "relaxed_in": "r²SCAN+U+rVV10 (U = 1.7 eV on Mn)", "starting_structure": "a calculated one from the Materials Project"}, "values": {"mean_U_by_linear_response_in_eV": 4.66, "mean_V_to_the_ligands_by_linear_response_in_eV": -0.11, "band_gap_by_PBEsol+U+V_in_eV": 2.86, "largest_moment_of_an_atom_by_PBEsol+U+V_in_μB": 4.66, "d_share_of_the_valence-band_top_by_PBEsol+U+V_in_%": 7}, "notes_on_the_results": {"notes": ["U: Mn 4.66 eV. V: Mn–I −0.11 eV at 2.92 Å. Where the d atoms and their ligands form no network in three dimensions, as here, the response fixes U − V much better than either, and V can come out near zero or under it.", "Raising the d levels of one Mn atom drives electrons out of its shell at 0.0714 per eV with the potential held, and at 0.0520 once the other electrons have responded. U is roughly the difference of those two rates' reciprocals.", "Occupations of the natural d orbitals, out of 1: Mn, 5.18 electrons, majority 1.00 × 5 and minority 0.08 × 2, 0.01 × 3.", "Band gap: U and V give 2.86 eV, the same U alone gives 2.87 eV, and plain PBEsol gives 1.11 eV.", "Moments within atomic spheres, with U and V, with the same U alone and with neither, in turn: Mn 4.66, 4.65 and 4.45 μB.", "Within 0.3 eV of the k-mesh's band edges, the valence band is 93% I p and 7% Mn d, and the conduction band 59% Mn d, 3% I p and 38% other orbitals. Here d is counted on the 2+ ions' orbitals, and the other orbitals are all the rest, such as s bands and the other cations' empty shells."]}, "run_times": {"this_calculation": ["PBEsol+U+V self-consistent Hubbard parameters by DFPT with ground states and bands (6 atoms, 9 k-points, 9-point q-mesh, spin-polarised): 44 s on 16 vCPUs (AMD EPYC)."]}}